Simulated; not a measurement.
{"formula": "Cu8Au4Ga", "space_group": "Pmm2", "property": "optical response and colour of a metal", "method": {"name": "r²SCAN", "program": "dft", "known_error": "In our tests on 21 metals, its reflectance near 633 nm missed the measured one by 4 percentage points in the median, but by 19 to 28 in copper, TiN and AuAl₂, and in an earlier test by 38 in VN."}, "notes": ["The spectrum is that of independent particles, without local fields or spin–orbit coupling. The free electrons' damping isn't calculated, but taken as 0.1 eV. The transitions between bands are smeared by 0.1 eV, and their lifetimes, which would smooth peaks and dips, are left out.", "A reflectance is a flat surface's at normal incidence, and the colour is that of its mirror reflection in daylight. They and ε are means over polarisations. The film is free-standing and has that mean ε, and the sunlight is AM1.5G. The sphere is far smaller than the wavelength, and a value for a range is a mean over photon energy.", "r²SCAN puts the filled d bands of Cu and Au too high, so any transitions from them begin too low, in a true metal by some tenths of an eV.", "The lowest plasmon is taken as the first energy at which ε₁ rises through zero with an ε₂ under 2, or under 5 if that zero is sharp."], "structure": {"cell": {"a": 3.572, "b": 3.754, "c": 13.677}, "sites": [["Cu", "1a", 0, 0, 0], ["Cu", "1a", 0, 0, 0.2679], ["Cu", "1b", 0, 0.5, 0.411], ["Cu", "1b", 0, 0.5, 0.7086], ["Cu", "1c", 0.5, 0, 0.135], ["Cu", "1c", 0.5, 0, 0.7059], ["Cu", "1d", 0.5, 0.5, 0.2701], ["Cu", "1d", 0.5, 0.5, 0.5635], ["Au", "1a", 0, 0, 0.5669], ["Au", "1b", 0, 0.5, 0.1263], ["Au", "1c", 0.5, 0, 0.408], ["Au", "1d", 0.5, 0.5, 0.9172], ["Ga", "1a", 0, 0, 0.8312]], "relaxed_in": "r²SCAN", "starting_structure": "a calculated one from the Alexandria database"}, "values": {"unscreened_plasma_energy_of_free_electrons_eV": 5.78, "least_unscreened_plasma_energy_over_polarisations_eV": 5.14, "polarisation_of_plasmon_and_onset": "along b", "lowest_plasmon_eV": null, "interband_onset_eV": null, "reflectance_percent": {"450 nm": 57, "550 nm": 66, "633 nm": 74, "650 nm": 75}, "permittivity_at_633_nm": {"ε1": -13, "ε2": 11}, "interband_ε2": {"0.5 eV": 164, "0.75 eV": 83, "1 eV": 38, "1.25 eV": 22, "1.5 eV": 13, "2 eV": 10, "3 eV": 8.5, "5 eV": 5.2}, "plasmonic_quality_−ε1/ε2_at_633_nm": 1.2, "colour_CIELAB": {"L*": 85, "a*": 2, "b*": 8, "C*": 8}, "sunlight_absorbed_by_an_opaque_piece_percent": 23, "daylight_through_a_10_nm_film_percent": 34, "width_of_hyperbolic_range_eV": 0.0, "absorption_of_a_small_sphere_in_water_um2_per_um3": {"400 to 700 nm": 23, "700 to 1350 nm": 2.1}, "mean_interband_ε2_from_800_to_2500_nm": 54}, "ground_state": {"method": "r²SCAN", "program": "dft", "energy_above_hull_meV_per_atom": 88, "magnetic_order": "none"}, "notes_on_the_results": {"notes": ["The free electrons' plasma energy is 5.78 eV (5.7 along a, 6.4 along b and 5.1 along c). The plasmon is given for light polarised along b, where the crystal conducts best. That polarisation's ε₁ first rises through zero at 9.32 eV, but with an ε₂ of 2.4 that is too damped to count as a plasmon. With such a loss a zero counts only if its width is under a fifth of its energy, and this one's width is more than that energy. That polarisation has no plasmon up to 22 eV.", "For light polarised along b, the ε₂ of the transitions between bands is already over 1 at 0.3 eV, the lowest energy that is looked at, so no onset is given.", "At 633 nm, depending on the polarisation, it reflects 72% along a, 73% along b and 76% along c, a contrast of 4 points.", "The absorption of a small sphere of it in water has no strong, clear peak between 0.5 and 5 eV, but rises to 88 μm² per μm³ by 5 eV. The sphere's plasmon needs ε₁ near −3.5 and a small ε₂."]}, "run_times": {"this_property": ["r²SCAN single point with independent-particle optics (13 atoms, 324 k-points, 162-point k-mesh for the optics, 181 bands, k·p interpolation between the k-points): 7.6 min on 4 vCPUs (Intel Xeon)."]}}